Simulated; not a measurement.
{"formula": "IrSn4", "space_group": "Ccce", "property": "surface energy and work function", "of": {"face": "(0 0 1)", "termination": "2 Sn, with Ir at 1.11 Å beneath it as cut"}, "method": {"name": "r²SCAN on a slab", "program": "dft", "known_error": "In our r²SCAN tests, work functions were 0.2 eV too low on average and up to 0.7 (37 faces of 16 crystals), and five elements' mean surface energies within 21% of measurement; compounds' are untested."}, "notes": ["The surface stress is rough: in our test on one face of a metal, it went from 0.8 to 1.9 N/m with the mesh and the thickness.", "The cut breaks 27.4 Sn–Sn (3.23 to 3.31 Å) and 10.9 Ir–Sn (2.76 Å) bonds per nm², for the two new faces together.", "The slab is bare and stoichiometric. A learned potential (PET-OMat) chose its cut and starting positions, from which r²SCAN relaxed it. A reconstruction may have been missed, and no other thickness was tried.", "The values leave out spin–orbit coupling.", "The remaining notes are on the crystal's structure and ground state.", "A real form can lie above another if it is made at high pressure or temperature. DFT can also misrank two forms, as r²SCAN puts rutile above anatase, and hcp Co above bcc.", "r²SCAN puts grey tin, the reference for Sn, about 0.1 eV per atom too far below white tin, the metal (against the real difference in Mehl et al., arXiv:2010.07168). So a metal's formation energy can be about 0.1 eV too high for each Sn atom, as our fit to measured intermetallics also finds, with a wide scatter. That changes its energy above the hull only where elemental Sn is a competing phase."], "caution": "The crystal's structure or ground state is in some doubt; see the notes after the results.", "structure": {"origin_choice": 2, "cell": {"a": 6.328, "b": 11.552, "c": 6.341}, "sites": [["Ir", "4a", 0, 0.25, 0.25], ["Sn", "16i", 0.1761, 0.1228, 0.5748]], "relaxed_in": "r²SCAN", "starting_structure": "a calculated one from the Materials Project", "slab": {"atoms": 20, "thickness_A": 12.7, "surface_cell": {"a": 6.33, "b": 6.59, "gamma": 61.3}}}, "values": {"surface_energy_J_per_m2": 0.96, "work_function_eV": 4.32, "tensile_surface_stress_averaged_over_directions_N_per_m": -0.2, "outer_atoms_move_out_from_slab_middle_A": {"Sn": -0.13}}, "ground_state": {"method": "r²SCAN", "program": "dft", "energy_above_hull_meV_per_atom": 31, "magnetic_order": "none"}, "notes_on_the_results": {"notes": ["The remaining notes are on the crystal's structure and ground state.", "Another structure of this formula, one built by analogy with a form of RhSn₄, in space group P3_121, lies 18 meV per atom below the crystal."]}, "run_times": {"this_property": ["The learned potential PET-OMat, first guess at the structure, which DFT may not use (10 atoms): 8 s on 4 vCPUs (Intel Xeon).", "The learned potential PET-OMat, screening and relaxations of candidate slabs, 3 runs (at most 112 atoms): from 44 s (1 face) to 3.0 min (14 faces) on 16 vCPUs, summing to 5.2 min.", "r²SCAN relaxation in a fixed cell, 3 runs (36 k-points, cell with vacuum, 7 steps): from 1.8 min (20 atoms) to 5.1 min (30 atoms) on 16 vCPUs (AMD EPYC), summing to 9.6 min.", "r²SCAN single point, 6 runs: from 9 s (10 atoms, 891 k-points) to 84 s (30 atoms, 81 k-points, cell with vacuum) on 16 vCPUs (AMD EPYC), summing to 3.3 min.", "Together these used 4.8 vCPU-hours.", "These runs were for 3 cuts of its faces together."]}}